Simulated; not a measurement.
{"material": "amorphous Si₅₆Al₄₄ oxynitride with 9% N", "nominal_atomic_percent": {"Al": 16.28, "N": 5.67, "O": 57.34, "Si": 20.72}, "how_its_cells_were_made": "The learned potential PET-MAD-S 1.6 cooled 6 melts of about 100 atoms (starting temperature 3800 to 4400 K) at 84 to 96 K/ps, with its pressure corrected to DFT's, to 45% of their starting temperature, and then to 300 K in a few ps. VASP, in r²SCAN+rVV10 without spin, then relaxed each glass's atoms and volume at 0 K. Springs kept the hot anions from pairing. So fast a quench leaves more disorder than a real glass has, and the composition may really crystallise or unmix.", "cell": "Number 1 of 6. One cell's values scatter about the glass's.", "atoms_in_the_cell": {"Al": 16, "N": 6, "O": 57, "Si": 21}, "structure": {"method": "A learned potential's quench, last relaxed in r²SCAN+rVV10 by our DFT code.", "cubic_cell_side_angstrom": 10.815, "positions_angstrom": {"Al": [[9.47, 3.74, 8.96], [10.51, 9.34, 3.88], [3.51, 7.93, 0.86], [10.17, 5.58, 7.19], [9.79, 0.56, 1.46], [10.36, 6.11, 3.96], [6.29, 9.34, 6.0], [4.81, 4.22, 8.18], [1.97, 5.18, 6.18], [5.6, 6.11, 5.85], [9.9, 2.87, 3.21], [8.7, 8.18, 5.62], [8.11, 7.64, 8.14], [3.09, 9.34, 3.68], [4.28, 4.2, 10.79], [9.87, 6.58, 10.34]], "N": [[2.56, 4.21, 10.15], [2.93, 3.64, 7.51], [1.34, 9.89, 3.29], [5.27, 7.76, 0.37], [6.87, 7.25, 2.58], [5.7, 5.23, 4.17]], "O": [[9.35, 7.16, 1.1], [1.96, 10.75, 9.37], [5.14, 7.95, 6.07], [4.92, 5.49, 9.72], [2.43, 4.55, 4.57], [8.97, 2.9, 4.64], [5.71, 0.05, 6.43], [6.91, 3.54, 2.53], [9.4, 5.54, 8.96], [7.65, 8.87, 6.96], [5.81, 5.11, 7.17], [3.26, 6.38, 6.55], [2.61, 1.56, 2.71], [3.2, 8.94, 7.71], [0.25, 5.46, 0.08], [1.23, 10.44, 6.86], [5.28, 3.12, 9.68], [10.18, 1.43, 6.49], [8.52, 5.6, 3.07], [9.34, 7.12, 6.96], [2.07, 4.41, 1.85], [7.36, 6.79, 5.29], [9.17, 10.66, 10.8], [4.71, 4.38, 1.62], [7.33, 9.43, 4.53], [4.16, 10.73, 3.91], [0.17, 5.62, 5.6], [6.67, 7.17, 8.88], [9.18, 10.14, 2.75], [1.11, 6.49, 3.21], [9.85, 10.27, 8.27], [0.37, 9.05, 10.38], [1.06, 5.27, 7.84], [3.41, 0.83, 7.64], [9.9, 9.75, 5.58], [0.83, 0.41, 0.96], [8.06, 3.01, 9.63], [3.04, 1.88, 5.32], [2.75, 8.54, 5.14], [6.49, 1.04, 8.79], [9.34, 3.87, 7.12], [0.0, 4.32, 3.31], [9.72, 7.76, 4.18], [4.83, 2.59, 3.61], [7.2, 0.98, 3.14], [10.81, 1.39, 2.98], [2.52, 6.64, 0.52], [8.96, 2.2, 1.73], [5.15, 2.53, 7.01], [4.19, 8.33, 2.58], [7.64, 1.9, 6.62], [0.3, 3.12, 9.03], [9.13, 8.13, 9.52], [6.52, 9.7, 1.97], [7.25, 5.86, 0.32], [2.79, 9.49, 0.69], [6.6, 1.69, 0.6]], "Si": [[6.68, 2.23, 9.88], [1.67, 3.96, 8.73], [7.08, 6.14, 3.83], [8.03, 6.48, 1.62], [5.73, 8.29, 1.89], [7.53, 10.21, 3.13], [3.52, 2.21, 6.81], [9.03, 2.55, 6.18], [1.35, 0.59, 2.6], [3.73, 1.46, 3.9], [7.32, 2.11, 1.98], [9.77, 9.62, 9.75], [6.27, 1.32, 7.2], [1.78, 5.23, 0.46], [1.58, 4.94, 3.27], [10.46, 10.69, 6.82], [5.4, 4.0, 3.03], [3.49, 7.97, 6.41], [6.02, 6.6, 10.21], [1.55, 10.09, 10.76], [2.47, 10.39, 7.88]]}}, "density": {"method": "The volume that VASP's r²SCAN+rVV10 gave after the learned potential's quench.", "known_error": "It was 4% from the measured density (root mean square) in 45 oxide glasses and dense films.", "g_per_cm3": 2.65}, "thermal_conductivity": {"method": "Calculated by the harmonic theory of Allen and Feldman, in r²SCAN+rVV10 without spin, by our plane-wave PAW DFT code. That relaxed the cell's atoms again at its volume, to 0.003 eV/Å, and found its force constants by perturbation theory, at 500 eV and Γ. They were interpolated to 4×4×4 wavevectors, with the long-ranged forces of the Born charges. A mode's diffusivity sums its couplings to the others by the heat flux, and we gave that sum's delta function a Gaussian's standard deviation of 1.5 meV, which is four spacings of the lower half of the modes. The modes have Bose–Einstein statistics, and the structure is frozen at every temperature. Anharmonicity, the long free paths of sound waves, any electrons' heat and a film's interfaces are left out.", "known_error": "It usually reads low, and it failed its check on films. For about 55 bulk oxide glasses at room temperature, it gave a median 0.8 of the measured value, and 0.65 to 1.1 for eight in ten. About a quarter of those were measured as diffusivities, which we multiplied by our own heat capacities. For 19 oxide and nitride films the median was 0.8 too, but that range was 0.5 to 1.6, and it predicted the changes between one laboratory's films no better than assuming none. In–Zn and In–Ga–Zn oxides read 0.45 to 0.75, and no oxide of Hf or Zr could be checked. Other temperatures are nearly unchecked, and the cold values can be much lower still, as Si₃N₄'s was at 100 K.", "at_300_k_w_per_m_k": 1.06, "along_x_y_and_z_at_300_k_w_per_m_k": [1.1, 0.921, 1.16], "by_temperature_w_per_m_k": {"100 K": 0.464, "150 K": 0.688, "200 K": 0.852, "250 K": 0.971, "300 K": 1.06, "400 K": 1.18, "500 K": 1.25, "600 K": 1.3}}, "dielectric_response": {"method": "Perturbation theory in r²SCAN+rVV10 by our DFT code, on a shifted 2×2×2 mesh, with the ions' part from the harmonic modes at Γ. One soft mode can dominate that part in a cell.", "known_error": "These weren't themselves checked against measurements. In 356 oxide cells both constants were a median 2% above those of a method in VASP, whose static constant erred by about 25% against measured oxides. That one was 1.6 to 1.8 times too high for five of nine films with much La or Zr, and only 0.4 to 0.6 of the four highest measured constants, those of Nb₂O₅, SrTa₂O₆, LaLuO₃ and a bismuth borate.", "electronic_dielectric_constant": 2.55, "static_dielectric_constant": 6.05, "mean_born_charges_e": {"Al": 2.76, "N": -2.01, "O": -1.73, "Si": 3.15}}, "run_times": ["r²SCAN+rVV10 relaxation, perturbation theory with a field and Allen–Feldman sums in our DFT code (100 atoms): 348 s on 16 vCPUs (AMD EPYC)."]}